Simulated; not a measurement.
{"fragment": "SiH3", "formula": "SiH3", "covered_by": "O*, 23 in the cell, or 17.0 a nm²", "face": "Mo₃Si(110)", "about": "Part of a network of reactions for the thermal atomic layer deposition of Mo3Si on itself. The slab was cut from the crystal at rev-vdW-DF2's lattice (a = 4.891 Å), and is 6.7 Å thick, with its lowest 44% of atoms held and Si outermost. In rev-vdW-DF2 it had the lowest surface energy of 15 endings of 5 low-index faces that aren't polar, each in its smallest cell, at chemical potentials midway between those of the film's equilibria with its two neighbouring solids. In rev-vdW-DF2's tests of this slab with Cl, CO and an adatom, a finer k-mesh than the energies' moved an energy of adsorption by up to 0.008 eV (0.5%), a wider cell (where the site was the same) by 0.005 eV (0.3%), and more held layers by 0.05 eV (3.1%), where the percentages are of those energies' mean size.", "method": "Plane-wave PAW DFT in our DFT code. rev-vdW-DF2 made the structures and vibrations, from starts that learned potentials proposed, and r²SCAN+rVV10, optB88-vdW and RPBE are single points on those structures. optB88-vdW is close kin to rev-vdW-DF2, so their agreement shows little. RPBE has no dispersion, so it binds large fragments too weakly, to the slab and to each other. A star marks what is adsorbed. Energies are electronic, with no zero-point energy unless they say so. PET-MAD ran with D3 dispersion. The slab is Mo48Si24, with its lowest 32 atoms held, in a cell of 1.35 nm² by 25 Å, with a dipole correction. Its k-mesh is 2×2 shifted for structures and 3×3 shifted for energies, which are extrapolated from a Gaussian smearing of 0.2 eV. Each energy had a search for lower electronic states. rev-vdW-DF2's also tested for a magnet, and the other methods have spin only where it found one. In a bond or a structure the slab's atoms are marked (s) and the layer's (l), and z is from the slab's highest atom under the layer alone. Atoms count as bonded within 1.22 times the sum of their covalent radii plus 0.1 Å, and hollows of different stacking aren't told apart. Wavenumbers are with the slab held still, so by the reduced mass the stretch of a bond to one of its atoms is too low, by up to about half where that atom is much the lighter. The layer is held still too, so the stretch of a heavy atom's bond to one of its light atoms can be several times too low. The layer's copies are spectators, and whatever the equation names is added to them. Every structure has that same count, which stay whole on the slab but are arranged anew, and its energy is taken against the layer alone, as its own search arranged it, which needn't be the lowest way. What is added can squeeze the spectators into the rest of a small cell, which can cost more than on a wide face at this coverage. Only a metal atom that is added, bare or in a complex, may bond to spectators, and not if one of its ligands is their like. Any other bond to one counts as another species, and so as another step. Whether such a layer would form, or last at a process's temperature, isn't tested here.", "the_layer_alone_in_rev-vdW-DF2": {"copies_by_their_bonds": {"O to 2 Mo and 1 Si": 15, "O to 1 Mo and 1 Si": 3, "O to 2 Si": 2, "O to 1 Mo and 2 Si": 1, "O to 4 Mo and 1 Si": 1, "O to 3 Mo and 1 Si": 1}, "copies_under_a_slab_atom": 3, "it_rebuilds_the_face": "It moves atoms of the slab by up to about 1.2 Å."}, "known_errors": ["Against 9 binding energies of H, O and small molecules on Ru, Rh and Ir, derived from measurements, the mean absolute error was 0.33 eV (29% of the mean size) in rev-vdW-DF2, 0.49 (43%) in r²SCAN+rVV10, 0.33 (29%) in optB88-vdW and 0.29 (25%) in RPBE. In rev-vdW-DF2, all of them were too strong. RPBE's error is mostly that of NH₃ and two alkanes, which it binds too weakly or not at all. In rev-vdW-DF2, 7 differences between them of over 0.2 eV (0.61 on average) were 25% off, and 100% had the right sign. So rev-vdW-DF2 missed our pass mark (0.2 eV and 25%, with differences under 50% off and 85% right in sign). Trends between faces are barely tested. No measured case had a halogen, a precursor or a large ligand, or was on Mo or a compound.", "That check is of clean faces. Among spectators only two values were checked, water's binding among O on Ru and CO's barrier to burning among O on Rh (with 0.44 of a layer, against the measured 0.5), and the mean absolute error was 0.18 eV (20% of the mean size) in rev-vdW-DF2, 0.33 (37%) in r²SCAN+rVV10, 0.18 (21%) in optB88-vdW and 0.27 (30%) in RPBE. These are too few for a pass.", "A lower arrangement may exist. A fragment that is no step's reactant has seldom had such a start.", "Of 161 random states and tops on covered faces, a search twice as long from another seed found one lower by over 0.1 eV for 29 (18%), by 1.12 eV at most, and only a higher one for 25. It found one for 1 of the 2 that had none.", "In 14 random cases with no spin in the narrower cells, VASP's r²SCAN+rVV10 gave the saddles' heights over their two ends within 0.008 eV of this program's on average (1.0% of their mean size), and 0.04 eV at worst."], "search": "The learned potential PET-MAD relaxed 120 starts, and then 64 changes to the lowest. Some were set aside, as it bonded to a spectator (39 starts); two spectators came within bonding distance (34 starts); one of the slab's atoms left its site (30 starts). Another learned potential relaxed the lowest again. DFT relaxed 2 of the proposed structures.", "reaction": "SiH4(g) → SiH3* + 0.5 H2(g)", "its_energy_eV": {"covered": {"r²SCAN+rVV10": -1.99, "optB88-vdW": -1.68, "RPBE": -1.41, "signs": "agree"}, "clean": {"rev-vdW-DF2": -1.18, "r²SCAN+rVV10": -1.31, "optB88-vdW": -0.98, "RPBE": -0.67}}, "rise_from_the_clean_face_eV": {"r²SCAN+rVV10": -0.67, "optB88-vdW": -0.7, "RPBE": -0.73, "signs": "agree"}, "in_rev-vdW-DF2": {"bonded": "Si to 1 Si", "bonded_on_the_clean_face": "Si to 2 Mo and 2 Si; H to 1 Mo (×2)", "bonds_to_the_slab_Å": {"Si1–Si(s)": [2.33]}, "own_bonds_Å": {"Si1–H2": 1.49, "Si1–H3": 1.49, "Si1–H4": 1.49}, "bader_charge_e": 0.5, "bader_charges_e": {"Si1": 2.37, "H2": -0.62, "H3": -0.62, "H4": -0.63}, "work_function_eV": {"the_layer_alone": 6.09, "with_it": 5.55}, "wavenumbers_cm-1": "67 75 107 302 488 501 832 901 907 2170 2189 2195", "to_the_nearest_spectators_Å": ["H2–O(l) 3.09", "Si1–O(l) 3.35", "Si1–O(l) 3.39"], "structure_Å": "Si1 0.00 0.00 2.55; H2 -0.74 1.29 2.43; H3 1.46 0.22 2.72; H4 -0.56 -0.82 3.67; Si(s) -0.32 -1.15 0.55; O(l) -2.56 2.99 0.60; O(l) 0.57 -0.52 -0.70; O(l) -1.91 -1.43 0.15"}, "notes_on_the_results": {"doubts": ["SiH3*, with the layer, moves an atom of the slab by about 1.77 Å, so it doesn't simply lie on the face as that was cut."]}, "run_times": ["a search for a fragment's layers with the learned potential PET-MAD (104 atoms): 3,660 s on 16 vCPUs (AMD EPYC).", "anneals by molecular dynamics, and relaxations with a learned potential, and not DFT (95 atoms): 125 s on one shared H100.", "relaxations with a learned potential, and not DFT, 2 runs (95 to 99 atoms): 1 to 3 s each on one shared H100.", "rev-vdW-DF2 relaxation of a slab in our DFT code, 7 runs (95 to 99 atoms): 101 to 376 s each on 16 vCPUs (AMD EPYC, Intel Xeon).", "rev-vdW-DF2 single point on a slab in our DFT code, with a search for lower electronic states, 6 runs (95 to 99 atoms): 27 to 1,166 s each on 16 vCPUs (AMD EPYC, Intel Xeon).", "a search for a fragment's poses with the learned potential PET-MAD (76 atoms): 140 s on 16 vCPUs (AMD EPYC).", "a search for a fragment's poses among spectators with the learned potential PET-MAD (99 atoms): 1,044 s on 16 vCPUs (Intel Xeon).", "r²SCAN+rVV10 single point on a slab in our DFT code, with a search for lower electronic states, 3 runs (95 to 99 atoms): 193 to 768 s each on 16 vCPUs (AMD EPYC, Intel Xeon).", "optB88-vdW single point on a slab in our DFT code, with a search for lower electronic states, 3 runs (95 to 99 atoms): 69 to 103 s each on 16 vCPUs (AMD EPYC, Intel Xeon).", "RPBE single point on a slab in our DFT code, with a search for lower electronic states, 3 runs (95 to 99 atoms): 56 to 132 s each on 16 vCPUs (AMD EPYC, Intel Xeon).", "rev-vdW-DF2 force constants of an adsorbate by finite differences in our DFT code (99 atoms): 1,120 s on 16 vCPUs (Intel Xeon)."]}